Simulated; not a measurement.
{"formula": "Li2NpO4", "space_group": "Imma", "property": "effective masses", "method": {"name": "r²SCAN without spin–orbit coupling or phonons, as the bare bands' conductivity masses, averaged over each edge's carriers at 300 K", "program": "The DFT code and BoltzTraP2 26.3.1"}, "notes": ["A carrier's mass is the harmonic mean over directions.", "The distance to the next band is the least at one k-point, among the states within 0.1 eV of the edge.", "The moments are held in their order, which a real crystal may have lost at 300 K. Another order, even of nearly the same energy, can halve or double a heavy mass.", "Values are capped at 50 mₑ. A heavier mass is only rough, and the interpolation's noise can make it far too light.", "In reality an actinide's 5f bands are much changed by spin–orbit coupling and by correlation, which are left out, so the figures for any edge that is made of them are only a rough guide.", "The remaining notes are on the crystal's structure and ground state.", "A partly filled 5f shell has several states in r²SCAN, and a calculation can end in one that is up to 0.1 eV per atom above the lowest, with another gap and another ranking of the magnetic orders.", "The ground state's moments on neptunium are the spins alone, without the orbital moments that spin–orbit coupling brings. The real moments on neptunium, and their order, may be quite different, or they may vanish.", "r²SCAN puts the filled 5f levels of neptunium too high and the empty ones too low, so the real gap may be much wider than r²SCAN's, as it was by 1.5 to 2 eV in our tests of three dioxides.", "With spin–orbit coupling a gap in r²SCAN is usually too narrow, so it needn't be nearer the real one than the gap without.", "r²SCAN can choose the wrong magnetic order, or give one to a crystal that really has none."], "caution": "Some of these results are doubtful; see the notes after them.", "structure": {"cell": {"a": 6.012, "b": 6.933, "c": 8.012}, "sites": [["Li", "4c", 0.25, 0.25, 0.25], ["Li", "4e", 0, 0.25, 0.6276], ["Np", "4a", 0, 0, 0], ["O", "8h", 0, 0.0163, 0.2342], ["O", "8i", 0.2197, 0.25, 0.9991]], "relaxed_in": "r²SCAN", "starting_structure": "a calculated one from the Open Quantum Materials Database"}, "values": {"electron_mass_mₑ": 5.3, "electron_masses_by_direction_mₑ": {"along b": 2.0, "along a": 25, "along c": "over 50"}, "electron_density_of_states_mass_mₑ": 9.9, "effective_density_of_conduction_states_at_300_K_per_cm3": 7.8e+20, "distance_to_the_next_conduction_band_of_its_spin_eV": 0.0, "hole_mass_mₑ": "over 50", "hole_masses_by_direction_mₑ": {"along c": "over 50", "along b": "over 50", "along a": "over 50"}, "hole_density_of_states_mass_mₑ": 30, "effective_density_of_valence_states_at_300_K_per_cm3": 4.1e+21, "distance_to_the_next_valence_band_of_its_spin_eV": 0.0}, "ground_state": {"method": "r²SCAN", "program": "dft", "energy_above_hull_meV_per_atom": 41, "magnetic_order": "antiferromagnetic"}, "notes_on_the_results": {"notes": ["Electrons: 1.96 mₑ along b, 24.8 along a and 110 along c, with a harmonic mean of 5.35. Their density-of-states mass, with all bands and valleys, is 9.90 mₑ. At the edge's own wavevector, the next band of its spin lies 0.04 eV higher. Among the states within 0.1 eV of the edge, that vertical distance falls to zero.", "Holes: 110 mₑ along c, 240 along b and 280 along a, with a harmonic mean of 180. Their density-of-states mass, with all bands and valleys, is 30.0 mₑ. At the edge's own wavevector, the next band of its spin lies 0.04 eV lower. Among the states within 0.1 eV of the edge, that vertical distance falls to zero.", "The gap of these bands, 1.49 eV, is well under HSE06's, 3.46, so their edges may be other states than the real ones, or have other shapes.", "The magnetic cell is twice as large as the crystal's primitive cell. That folds the bands, so the next band can be the same one, brought from another wavevector.", "The remaining notes are on the crystal's structure and ground state.", "The crystal lies 41 meV per atom above another structure of this formula, one built by analogy with a form of Li₂UO₄, in space group Pnma."], "on_the_method": {"known_error": "We have no test on magnets or on bands as narrow as its electrons' and holes', whose masses depend strongly on the functional, and whose real carriers often hop as small polarons."}}, "run_times": {"this_property": ["r²SCAN single point with band energies, 5 runs (28 atoms, 108 k-points, spin-polarised): from 42 s (bands at 9 k-points) to 3.9 min (bands at 219 k-points) on 16 vCPUs (Intel Xeon), summing to 8.4 min.", "BoltzTraP2, band interpolation and Boltzmann transport (28 atoms, 16 bands, 239 irreducible k-points): 6 s on 4 vCPUs (Intel Xeon).", "Together these used 2.3 vCPU-hours."]}}